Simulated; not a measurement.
{"material": "amorphous P₂Sn₂O₉ on 4H-SiC", "family": "amorphous insulators on GaN and silicon carbide", "design": {"channel": "4H-SiC", "host": "Sn", "guest": "P", "share": 0.5, "nitrogen": 0}, "what": "one periodic stack of amorphous P₂Sn₂O₉ and 4H-SiC(0001), with two interfaces", "formula": "Sn16C120H24O84P16Si120", "method": "Quenched from the melt with the learned potential PET-MAD, and partly relaxed in r²SCAN with the channel's inner planes held. The barriers use this stack's line-up, HSE06 edges for the channel, and dielectric-dependent PBE0 edges for the vibrating glass. The channel is two mirrored halves, whose backs are capped with hydrogen and face each other across a gap.", "check_against_measurements": {"summary": "Barriers for holes were compared with 18 photoemission values from three groups, mostly of simple oxides on GaN. A change of insulator within one group's values was 0.63 eV off, against 1.03 eV for predicting no change, but among the metal oxides alone it was hardly better than predicting no change. Barriers for electrons failed the same check (1.6 eV off, no better than no change), and oxynitrides, the interface's own dipole and the other properties are unchecked.", "properties": {"barrier for holes": {"bar": "missed, with an error in a change of 0.63 eV, where 0.5 was allowed and predicting no change gives 1.03", "least_change_taken_as_resolved": "0.65 eV"}}, "failed": {"barrier for electrons": "an error in a change of 1.63 eV, against a bar of 0.50 and 1.60 for predicting no change"}}, "known_limit": "Against 12 measured cases on GaN and SiC, ten of this method's conduction edges were within about 0.8 eV, as often high as low. MgO's was about 3 eV too low, and that of an oxide of Al and Ti 1.5 eV too high. So a change in the barrier for electrons between insulators was no better than predicting none.", "caveats": ["By our own rule, a cell is partly crystallised if its cations' strongest Bragg peak is over half a perfect crystal's. Glassy ones have 0.15 to 0.4 of it, and some lie between.", "The hybrid's gaps of these glasses can miss those of real films by about 2 eV either way. Silica's is 9.9 eV against a measured 8.9 (Afanas'ev and Stesmans, 2000), and MgO's barriers on GaN are 2.3 eV for holes and 0.1 for electrons, against a measured 1.2 and 2.8 (Supardan and colleagues, 2019)."], "quench_ps": 13.8, "partly_crystallised": false, "strongest_bragg_peak_of_the_cations": 0.404, "barriers_ev": {"electrons": -0.376, "holes": 3.307}, "r2scan_gap_at_one_k_point_ev": 1.42, "largest_force_left_ev_angstrom": 0.046, "structure_from_learned_potential": {"lattice_angstrom": [[9.228, 5.328, 0.0], [-9.228, 5.328, 0.0], [0.0, 0.0, 45.808]], "sites_fractional": [["Si", 0.0023, 0.5012, 0.5955], ["Si", 0.1719, 0.8382, 0.5984], ["Si", 0.0009, 0.0028, 0.5977], ["Si", 0.1672, 0.3366, 0.5958], ["Si", 0.3361, 0.6712, 0.5992], ["Si", 0.332, 0.1672, 0.599], ["Si", 0.5024, 0.5075, 0.6003], ["Si", 0.6667, 0.8373, 0.5977], ["Si", 0.4972, 0.9996, 0.5998], ["Si", 0.6698, 0.3383, 0.5996], ["Si", 0.8376, 0.6731, 0.5962], ["Si", 0.8381, 0.1717, 0.5973], ["C", 0.1688, 0.67, 0.5849], ["C", 0.3347, 0.0032, 0.584], ["C", 0.1677, 0.17, 0.584], ["C", 0.3355, 0.5041, 0.585], ["C", 0.4993, 0.8357, 0.5841], ["C", 0.5021, 0.3376, 0.5868], ["C", 0.6687, 0.6695, 0.5843], ["C", 0.8349, 0.0041, 0.5844], ["C", 0.6677, 0.1695, 0.5864], ["C", 0.8346, 0.5024, 0.5845], ["C", 0.0049, 0.8376, 0.584], ["C", 0.001, 0.3356, 0.582], ["Si", 0.1677, 0.6678, 0.5433], ["Si", 0.3334, 0.0003, 0.5434], ["Si", 0.1668, 0.1669, 0.5432], ["Si", 0.3343, 0.5012, 0.5435], ["Si", 0.4994, 0.8336, 0.5435], ["Si", 0.5004, 0.3341, 0.5443], ["Si", 0.6665, 0.6668, 0.5433], ["Si", 0.8335, 0.0008, 0.5433], ["Si", 0.6662, 0.1668, 0.544], ["Si", 0.8329, 0.4998, 0.543], ["Si", 0.0013, 0.8344, 0.543], ["Si", 0.0, 0.3332, 0.542], ["C", 0.1667, 0.5, 0.5297], ["C", 0.3333, 0.8333, 0.5297], ["C", 0.1667, 1.0, 0.5297], ["C", 0.3333, 0.3333, 0.5297], ["C", 0.5, 0.6667, 0.5297], ["C", 0.5, 0.1667, 0.5297], ["C", 0.6667, 0.5, 0.5297], ["C", 0.8333, 0.8333, 0.5297], ["C", 0.6667, 1.0, 0.5297], ["C", 0.8333, 0.3333, 0.5297], ["C", 0.0, 0.6667, 0.5297], ["C", 0.0, 0.1667, 0.5297], ["Si", 0.1667, 0.5, 0.4883], ["Si", 0.3333, 0.8333, 0.4883], ["Si", 0.1667, 1.0, 0.4883], ["Si", 0.3333, 0.3333, 0.4883], ["Si", 0.5, 0.6667, 0.4883], ["Si", 0.5, 0.1667, 0.4883], ["Si", 0.6667, 0.5, 0.4883], ["Si", 0.8333, 0.8333, 0.4883], ["Si", 0.6667, 1.0, 0.4883], ["Si", 0.8333, 0.3333, 0.4883], ["Si", 0.0, 0.6667, 0.4883], ["Si", 0.0, 0.1667, 0.4883], ["C", 0.1667, 0.6667, 0.4745], ["C", 0.3333, 0.0, 0.4745], ["C", 0.1667, 0.1667, 0.4745], ["C", 0.3333, 0.5, 0.4745], ["C", 0.5, 0.8333, 0.4745], ["C", 0.5, 0.3333, 0.4745], ["C", 0.6667, 0.6667, 0.4745], ["C", 0.8333, 0.0, 0.4745], ["C", 0.6667, 0.1667, 0.4745], ["C", 0.8333, 0.5, 0.4745], ["C", 0.0, 0.8333, 0.4745], ["C", 0.0, 0.3333, 0.4745], ["Si", 0.1667, 0.6667, 0.4333], ["Si", 0.3333, 0.0, 0.4333], ["Si", 0.1667, 0.1667, 0.4333], ["Si", 0.3333, 0.5, 0.4333], ["Si", 0.5, 0.8333, 0.4333], ["Si", 0.5, 0.3333, 0.4333], ["Si", 0.6667, 0.6667, 0.4333], ["Si", 0.8333, 0.0, 0.4333], ["Si", 0.6667, 0.1667, 0.4333], ["Si", 0.8333, 0.5, 0.4333], ["Si", 0.0, 0.8333, 0.4333], ["Si", 0.0, 0.3333, 0.4333], ["C", 1.0, 0.5, 0.4197], ["C", 0.1667, 0.8333, 0.4197], ["C", 0.0, 0.0, 0.4197], ["C", 0.1667, 0.3333, 0.4197], ["C", 0.3333, 0.6667, 0.4197], ["C", 0.3333, 0.1667, 0.4197], ["C", 0.5, 0.5, 0.4197], ["C", 0.6667, 0.8333, 0.4197], ["C", 0.5, 1.0, 0.4197], ["C", 0.6667, 0.3333, 0.4197], ["C", 0.8333, 0.6667, 0.4197], ["C", 0.8333, 0.1667, 0.4197], ["Si", 1.0, 0.5, 0.3784], ["Si", 0.1667, 0.8333, 0.3784], ["Si", 0.0, 0.0, 0.3784], ["Si", 0.1667, 0.3333, 0.3784], ["Si", 0.3333, 0.6667, 0.3784], ["Si", 0.3333, 0.1667, 0.3784], ["Si", 0.5, 0.5, 0.3784], ["Si", 0.6667, 0.8333, 0.3784], ["Si", 0.5, 1.0, 0.3784], ["Si", 0.6667, 0.3333, 0.3784], ["Si", 0.8333, 0.6667, 0.3784], ["Si", 0.8333, 0.1667, 0.3784], ["C", 0.1667, 0.6667, 0.3646], ["C", 0.3333, 0.0, 0.3646], ["C", 0.1667, 0.1667, 0.3646], ["C", 0.3333, 0.5, 0.3646], ["C", 0.5, 0.8333, 0.3646], ["C", 0.5, 0.3333, 0.3646], ["C", 0.6667, 0.6667, 0.3646], ["C", 0.8333, 0.0, 0.3646], ["C", 0.6667, 0.1667, 0.3646], ["C", 0.8333, 0.5, 0.3646], ["C", 0.0, 0.8333, 0.3646], ["C", 0.0, 0.3333, 0.3646], ["H", 0.1667, 0.6667, 0.3413], ["H", 0.3333, 0.0, 0.3413], ["H", 0.1667, 0.1667, 0.3413], ["H", 0.3333, 0.5, 0.3413], ["H", 0.5, 0.8333, 0.3413], ["H", 0.5, 0.3333, 0.3413], ["H", 0.6667, 0.6667, 0.3413], ["H", 0.8333, 0.0, 0.3413], ["H", 0.6667, 0.1667, 0.3413], ["H", 0.8333, 0.5, 0.3413], ["H", 0.0, 0.8333, 0.3413], ["H", 0.0, 0.3333, 0.3413], ["Si", 0.9958, 0.5016, 0.0003], ["Si", 0.164, 0.8326, 0.0009], ["Si", 0.0055, 0.0033, 0.9995], ["Si", 0.1652, 0.3344, 0.0], ["Si", 0.3312, 0.6684, 0.9988], ["Si", 0.333, 0.1705, 0.9991], ["Si", 0.5001, 0.5008, 0.9996], ["Si", 0.6664, 0.8314, 0.9997], ["Si", 0.4971, 0.0008, 0.9986], ["Si", 0.6694, 0.3384, 0.0004], ["Si", 0.8338, 0.6648, 0.0017], ["Si", 0.8325, 0.1648, 0.9982], ["C", 0.1645, 0.6654, 0.014], ["C", 0.3323, 0.002, 0.0134], ["C", 0.1673, 0.1693, 0.0143], ["C", 0.3333, 0.5022, 0.0133], ["C", 0.501, 0.8348, 0.0129], ["C", 0.5012, 0.3349, 0.0136], ["C", 0.6666, 0.6667, 0.0136], ["C", 0.8338, 0.9996, 0.0125], ["C", 0.6666, 0.1674, 0.012], ["C", 0.8329, 0.5002, 0.0158], ["C", 0.9985, 0.834, 0.014], ["C", 0.9968, 0.3332, 0.0125], ["Si", 0.1663, 0.6661, 0.0549], ["Si", 0.3333, 0.0007, 0.0545], ["Si", 0.167, 0.1671, 0.0549], ["Si", 0.3333, 0.5005, 0.0545], ["Si", 0.5001, 0.8335, 0.0544], ["Si", 0.5, 0.3334, 0.0547], ["Si", 0.6663, 0.6666, 0.0549], ["Si", 0.8333, 0.0001, 0.0544], ["Si", 0.6666, 0.1666, 0.0542], ["Si", 0.8333, 0.5, 0.0559], ["Si", 0.9999, 0.8337, 0.0551], ["Si", 0.9992, 0.3331, 0.0544], ["C", 0.1667, 0.5, 0.0686], ["C", 0.3333, 0.8333, 0.0686], ["C", 0.1667, 1.0, 0.0686], ["C", 0.3333, 0.3333, 0.0686], ["C", 0.5, 0.6667, 0.0686], ["C", 0.5, 0.1667, 0.0686], ["C", 0.6667, 0.5, 0.0686], ["C", 0.8333, 0.8333, 0.0686], ["C", 0.6667, 1.0, 0.0686], ["C", 0.8333, 0.3333, 0.0686], ["C", 0.0, 0.6667, 0.0686], ["C", 0.0, 0.1667, 0.0686], ["Si", 0.1667, 0.5, 0.1099], ["Si", 0.3333, 0.8333, 0.1099], ["Si", 0.1667, 1.0, 0.1099], ["Si", 0.3333, 0.3333, 0.1099], ["Si", 0.5, 0.6667, 0.1099], ["Si", 0.5, 0.1667, 0.1099], ["Si", 0.6667, 0.5, 0.1099], ["Si", 0.8333, 0.8333, 0.1099], ["Si", 0.6667, 1.0, 0.1099], ["Si", 0.8333, 0.3333, 0.1099], ["Si", 0.0, 0.6667, 0.1099], ["Si", 0.0, 0.1667, 0.1099], ["C", 0.1667, 0.6667, 0.1237], ["C", 0.3333, 0.0, 0.1237], ["C", 0.1667, 0.1667, 0.1237], ["C", 0.3333, 0.5, 0.1237], ["C", 0.5, 0.8333, 0.1237], ["C", 0.5, 0.3333, 0.1237], ["C", 0.6667, 0.6667, 0.1237], ["C", 0.8333, 0.0, 0.1237], ["C", 0.6667, 0.1667, 0.1237], ["C", 0.8333, 0.5, 0.1237], ["C", 0.0, 0.8333, 0.1237], ["C", 0.0, 0.3333, 0.1237], ["Si", 0.1667, 0.6667, 0.1649], ["Si", 0.3333, 0.0, 0.1649], ["Si", 0.1667, 0.1667, 0.1649], ["Si", 0.3333, 0.5, 0.1649], ["Si", 0.5, 0.8333, 0.1649], ["Si", 0.5, 0.3333, 0.1649], ["Si", 0.6667, 0.6667, 0.1649], ["Si", 0.8333, 0.0, 0.1649], ["Si", 0.6667, 0.1667, 0.1649], ["Si", 0.8333, 0.5, 0.1649], ["Si", 0.0, 0.8333, 0.1649], ["Si", 0.0, 0.3333, 0.1649], ["C", 1.0, 0.5, 0.1785], ["C", 0.1667, 0.8333, 0.1785], ["C", 0.0, 0.0, 0.1785], ["C", 0.1667, 0.3333, 0.1785], ["C", 0.3333, 0.6667, 0.1785], ["C", 0.3333, 0.1667, 0.1785], ["C", 0.5, 0.5, 0.1785], ["C", 0.6667, 0.8333, 0.1785], ["C", 0.5, 1.0, 0.1785], ["C", 0.6667, 0.3333, 0.1785], ["C", 0.8333, 0.6667, 0.1785], ["C", 0.8333, 0.1667, 0.1785], ["Si", 1.0, 0.5, 0.2199], ["Si", 0.1667, 0.8333, 0.2199], ["Si", 0.0, 0.0, 0.2199], ["Si", 0.1667, 0.3333, 0.2199], ["Si", 0.3333, 0.6667, 0.2199], ["Si", 0.3333, 0.1667, 0.2199], ["Si", 0.5, 0.5, 0.2199], ["Si", 0.6667, 0.8333, 0.2199], ["Si", 0.5, 1.0, 0.2199], ["Si", 0.6667, 0.3333, 0.2199], ["Si", 0.8333, 0.6667, 0.2199], ["Si", 0.8333, 0.1667, 0.2199], ["C", 0.1667, 0.6667, 0.2336], ["C", 0.3333, 0.0, 0.2336], ["C", 0.1667, 0.1667, 0.2336], ["C", 0.3333, 0.5, 0.2336], ["C", 0.5, 0.8333, 0.2336], ["C", 0.5, 0.3333, 0.2336], ["C", 0.6667, 0.6667, 0.2336], ["C", 0.8333, 0.0, 0.2336], ["C", 0.6667, 0.1667, 0.2336], ["C", 0.8333, 0.5, 0.2336], ["C", 0.0, 0.8333, 0.2336], ["C", 0.0, 0.3333, 0.2336], ["H", 0.1667, 0.6667, 0.257], ["H", 0.3333, 0.0, 0.257], ["H", 0.1667, 0.1667, 0.257], ["H", 0.3333, 0.5, 0.257], ["H", 0.5, 0.8333, 0.257], ["H", 0.5, 0.3333, 0.257], ["H", 0.6667, 0.6667, 0.257], ["H", 0.8333, 0.0, 0.257], ["H", 0.6667, 0.1667, 0.257], ["H", 0.8333, 0.5, 0.257], ["H", 0.0, 0.8333, 0.257], ["H", 0.0, 0.3333, 0.257], ["O", 0.5391, 0.0004, 0.8583], ["O", 0.7361, 0.7231, 0.6742], ["O", 0.9766, 0.5097, 0.7253], ["Sn", 0.234, 0.5817, 0.7979], ["P", 0.5936, 0.1436, 0.8418], ["Sn", 0.3284, 0.3548, 0.9426], ["O", 0.9311, 0.1, 0.8168], ["O", 0.5098, 0.4778, 0.8842], ["Sn", 0.357, 0.8019, 0.8634], ["O", 0.0039, 0.4781, 0.6316], ["O", 0.5, 0.5909, 0.7037], ["O", 0.4435, 0.31, 0.7895], ["P", 0.1517, 0.1916, 0.7154], ["P", 0.3696, 0.3732, 0.8083], ["O", 0.8189, 0.403, 0.7856], ["O", 0.3269, 0.681, 0.9637], ["O", 0.9027, 0.2188, 0.7607], ["Sn", 0.0538, 0.8395, 0.7773], ["O", 0.7404, 0.8331, 0.8181], ["O", 0.333, 0.1875, 0.9638], ["O", 0.3305, 0.5065, 0.914], ["O", 0.2633, 0.2194, 0.9079], ["O", 0.5511, 0.3523, 0.6799], ["O", 0.0179, 0.0097, 0.9647], ["Sn", 0.1533, 0.0058, 0.6583], ["O", 0.0261, 0.3679, 0.6765], ["O", 0.8284, 0.5195, 0.9187], ["P", 0.8289, 0.1447, 0.9278], ["P", 0.8548, 0.6988, 0.6651], ["P", 0.1279, 0.651, 0.7297], ["O", 0.6913, 0.356, 0.6362], ["O", 0.9988, 0.9961, 0.6328], ["O", 0.6611, 0.9638, 0.7704], ["O", 0.504, 0.5242, 0.6355], ["O", 0.162, 0.3354, 0.9646], ["O", 0.8317, 0.1511, 0.9623], ["Sn", 0.9274, 0.3092, 0.7168], ["Sn", 0.3431, 0.8398, 0.6638], ["P", 0.01, 0.3451, 0.6449], ["O", 0.2949, 0.2795, 0.8356], ["O", 0.6956, 0.3677, 0.9646], ["O", 0.9701, 0.1528, 0.917], ["Sn", 0.4375, 0.1854, 0.7064], ["O", 0.0623, 0.4331, 0.8183], ["P", 0.7062, 0.8337, 0.9306], ["O", 0.3031, 0.0479, 0.866], ["O", 0.4899, 0.5191, 0.821], ["O", 0.5575, 0.5862, 0.7565], ["O", 0.9665, 0.5023, 0.9644], ["O", 0.588, 0.707, 0.9124], ["O", 0.8105, 0.104, 0.7079], ["O", 0.0349, 0.0482, 0.7283], ["O", 0.3045, 0.2322, 0.7275], ["O", 0.4644, 0.727, 0.7903], ["O", 0.1522, 0.7856, 0.8695], ["O", 0.042, 0.9556, 0.88], ["O", 0.8202, 0.5425, 0.6763], ["Sn", 0.8342, 0.0113, 0.7424], ["O", 0.518, 0.1061, 0.8119], ["O", 0.3165, 0.158, 0.6339], ["O", 0.8455, 0.8405, 0.923], ["O", 0.8564, 0.6767, 0.6318], ["O", 0.5419, 0.1845, 0.7406], ["O", 0.8306, 0.6499, 0.7718], ["O", 0.5012, 0.8303, 0.682], ["P", 0.5699, 0.6836, 0.7304], ["O", 0.4875, 0.9976, 0.9632], ["Sn", 0.316, 0.8421, 0.942], ["P", 0.5017, 0.848, 0.7679], ["O", 0.8721, 0.2059, 0.6335], ["O", 0.2171, 0.032, 0.7754], ["O", 0.7614, 0.5555, 0.8198], ["O", 0.0969, 0.772, 0.7394], ["Sn", 0.3937, 0.2643, 0.8719], ["O", 0.2848, 0.7433, 0.8245], ["O", 0.2703, 0.4079, 0.7901], ["O", 0.5695, 0.2582, 0.8578], ["O", 0.6659, 0.8409, 0.6321], ["O", 0.2089, 0.6949, 0.7006], ["P", 0.8305, 0.5065, 0.9501], ["O", 0.3137, 0.0028, 0.6844], ["O", 0.1947, 0.9344, 0.9157], ["O", 0.7276, 0.8037, 0.7272], ["O", 0.1268, 0.3168, 0.7219], ["O", 0.1557, 0.8263, 0.9658], ["O", 0.4011, 0.9091, 0.7673], ["O", 0.6656, 0.8135, 0.9631], ["O", 0.7566, 0.212, 0.8359], ["P", 0.1683, 0.925, 0.8814], ["O", 0.0263, 0.6557, 0.7987], ["O", 0.0051, 0.8996, 0.8186], ["O", 0.5005, 0.5019, 0.964], ["O", 0.3377, 0.6765, 0.6352], ["O", 0.1813, 0.8432, 0.6349], ["P", 0.4588, 0.5847, 0.8936], ["O", 0.8315, 0.6404, 0.9661], ["Sn", 0.6549, 0.6455, 0.7964], ["Sn", 0.0526, 0.0205, 0.9228], ["P", 0.8598, 0.5542, 0.7955], ["O", 0.1624, 0.1685, 0.6822], ["O", 0.0003, 0.8089, 0.6772], ["P", 0.7011, 0.38, 0.6698], ["O", 0.4836, 0.7667, 0.7377], ["O", 0.144, 0.3426, 0.6319], ["O", 0.2027, 0.613, 0.7547], ["O", 0.3858, 0.817, 0.9054], ["O", 0.7442, 0.2892, 0.687], ["O", 0.4832, 0.9947, 0.6346], ["O", 0.7848, 0.2371, 0.9133], ["P", 0.8983, 0.9485, 0.8097], ["Sn", 0.8948, 0.2666, 0.8025], ["O", 0.7046, 0.973, 0.9211], ["Sn", 0.5392, 0.6918, 0.6616], ["Sn", 0.4233, 0.1156, 0.7764], ["O", 0.4327, 0.6553, 0.8674], ["O", 0.9051, 0.9301, 0.7752]]}, "structure_after_r2scan": {"lattice_angstrom": [[9.228, 5.328, 0.0], [-9.228, 5.328, 0.0], [0.0, 0.0, 45.808]], "sites_fractional": [["Si", 0.001, 0.4985, 0.5962], ["Si", 0.1715, 0.8349, 0.5979], ["Si", 0.0, 0.9993, 0.5983], ["Si", 0.1655, 0.3337, 0.5967], ["Si", 0.3356, 0.6686, 0.599], ["Si", 0.3309, 0.1646, 0.5991], ["Si", 0.5017, 0.505, 0.6], ["Si", 0.6669, 0.8352, 0.5979], ["Si", 0.4981, 0.9985, 0.5992], ["Si", 0.6667, 0.3357, 0.5985], ["Si", 0.8368, 0.6696, 0.5965], ["Si", 0.8362, 0.1691, 0.5973], ["C", 0.1677, 0.6667, 0.5851], ["C", 0.3345, 0.0012, 0.5841], ["C", 0.1664, 0.1678, 0.5846], ["C", 0.3338, 0.501, 0.5854], ["C", 0.4996, 0.8337, 0.5842], ["C", 0.4997, 0.335, 0.5864], ["C", 0.6689, 0.6678, 0.5845], ["C", 0.8346, 0.0021, 0.5848], ["C", 0.6673, 0.1683, 0.5861], ["C", 0.8339, 0.5, 0.5846], ["C", 0.0037, 0.8344, 0.5842], ["C", 0.0004, 0.3336, 0.5826], ["Si", 0.1673, 0.667, 0.5433], ["Si", 0.3334, 0.0001, 0.5434], ["Si", 0.1665, 0.1667, 0.5434], ["Si", 0.3338, 0.5004, 0.5436], ["Si", 0.4994, 0.8332, 0.5434], ["Si", 0.4997, 0.3336, 0.5441], ["Si", 0.6667, 0.6666, 0.5434], ["Si", 0.8336, 0.0005, 0.5434], ["Si", 0.6663, 0.1665, 0.5438], ["Si", 0.8331, 0.4996, 0.543], ["Si", 0.0011, 0.8339, 0.5431], ["Si", 0.0, 0.333, 0.5423], ["C", 0.1667, 0.5, 0.5297], ["C", 0.3333, 0.8333, 0.5297], ["C", 0.1667, 1.0, 0.5297], ["C", 0.3333, 0.3333, 0.5297], ["C", 0.5, 0.6667, 0.5297], ["C", 0.5, 0.1667, 0.5297], ["C", 0.6667, 0.5, 0.5297], ["C", 0.8333, 0.8333, 0.5297], ["C", 0.6667, 1.0, 0.5297], ["C", 0.8333, 0.3333, 0.5297], ["C", 0.0, 0.6667, 0.5297], ["C", 0.0, 0.1667, 0.5297], ["Si", 0.1667, 0.5, 0.4883], ["Si", 0.3333, 0.8333, 0.4883], ["Si", 0.1667, 1.0, 0.4883], ["Si", 0.3333, 0.3333, 0.4883], ["Si", 0.5, 0.6667, 0.4883], ["Si", 0.5, 0.1667, 0.4883], ["Si", 0.6667, 0.5, 0.4883], ["Si", 0.8333, 0.8333, 0.4883], ["Si", 0.6667, 1.0, 0.4883], ["Si", 0.8333, 0.3333, 0.4883], ["Si", 0.0, 0.6667, 0.4883], ["Si", 0.0, 0.1667, 0.4883], ["C", 0.1667, 0.6667, 0.4745], ["C", 0.3333, 0.0, 0.4745], ["C", 0.1667, 0.1667, 0.4745], ["C", 0.3333, 0.5, 0.4745], ["C", 0.5, 0.8333, 0.4745], ["C", 0.5, 0.3333, 0.4745], ["C", 0.6667, 0.6667, 0.4745], ["C", 0.8333, 0.0, 0.4745], ["C", 0.6667, 0.1667, 0.4745], ["C", 0.8333, 0.5, 0.4745], ["C", 0.0, 0.8333, 0.4745], ["C", 0.0, 0.3333, 0.4745], ["Si", 0.1667, 0.6667, 0.4333], ["Si", 0.3333, 0.0, 0.4333], ["Si", 0.1667, 0.1667, 0.4333], ["Si", 0.3333, 0.5, 0.4333], ["Si", 0.5, 0.8333, 0.4333], ["Si", 0.5, 0.3333, 0.4333], ["Si", 0.6667, 0.6667, 0.4333], ["Si", 0.8333, 0.0, 0.4333], ["Si", 0.6667, 0.1667, 0.4333], ["Si", 0.8333, 0.5, 0.4333], ["Si", 0.0, 0.8333, 0.4333], ["Si", 0.0, 0.3333, 0.4333], ["C", 1.0, 0.5, 0.4197], ["C", 0.1667, 0.8333, 0.4197], ["C", 0.0, 0.0, 0.4197], ["C", 0.1667, 0.3333, 0.4197], ["C", 0.3333, 0.6667, 0.4197], ["C", 0.3333, 0.1667, 0.4197], ["C", 0.5, 0.5, 0.4197], ["C", 0.6667, 0.8333, 0.4197], ["C", 0.5, 1.0, 0.4197], ["C", 0.6667, 0.3333, 0.4197], ["C", 0.8333, 0.6667, 0.4197], ["C", 0.8333, 0.1667, 0.4197], ["Si", 1.0, 0.5, 0.3784], ["Si", 0.1667, 0.8333, 0.3784], ["Si", 0.0, 0.0, 0.3784], ["Si", 0.1667, 0.3333, 0.3784], ["Si", 0.3333, 0.6667, 0.3784], ["Si", 0.3333, 0.1667, 0.3784], ["Si", 0.5, 0.5, 0.3784], ["Si", 0.6667, 0.8333, 0.3784], ["Si", 0.5, 1.0, 0.3784], ["Si", 0.6667, 0.3333, 0.3784], ["Si", 0.8333, 0.6667, 0.3784], ["Si", 0.8333, 0.1667, 0.3784], ["C", 0.1667, 0.6667, 0.3646], ["C", 0.3333, 0.0, 0.3646], ["C", 0.1667, 0.1667, 0.3646], ["C", 0.3333, 0.5, 0.3646], ["C", 0.5, 0.8333, 0.3646], ["C", 0.5, 0.3333, 0.3646], ["C", 0.6667, 0.6667, 0.3646], ["C", 0.8333, 0.0, 0.3646], ["C", 0.6667, 0.1667, 0.3646], ["C", 0.8333, 0.5, 0.3646], ["C", 0.0, 0.8333, 0.3646], ["C", 0.0, 0.3333, 0.3646], ["H", 0.1667, 0.6667, 0.3413], ["H", 0.3333, 0.0, 0.3413], ["H", 0.1667, 0.1667, 0.3413], ["H", 0.3333, 0.5, 0.3413], ["H", 0.5, 0.8333, 0.3413], ["H", 0.5, 0.3333, 0.3413], ["H", 0.6667, 0.6667, 0.3413], ["H", 0.8333, 0.0, 0.3413], ["H", 0.6667, 0.1667, 0.3413], ["H", 0.8333, 0.5, 0.3413], ["H", 0.0, 0.8333, 0.3413], ["H", 0.0, 0.3333, 0.3413], ["Si", 0.9956, 0.4998, 0.0008], ["Si", 0.1632, 0.8307, 0.0013], ["Si", 0.0043, 0.0008, 0.9999], ["Si", 0.1639, 0.3321, 0.0003], ["Si", 0.3304, 0.666, 0.9993], ["Si", 0.3321, 0.1676, 0.9996], ["Si", 0.4988, 0.4982, 0.9998], ["Si", 0.6653, 0.8287, 0.0001], ["Si", 0.4965, 0.9989, 0.9989], ["Si", 0.6688, 0.3366, 0.0005], ["Si", 0.8331, 0.6629, 0.002], ["Si", 0.8312, 0.1623, 0.9984], ["C", 0.1641, 0.6638, 0.0142], ["C", 0.3317, 1.0, 0.0136], ["C", 0.1664, 0.1672, 0.0144], ["C", 0.3323, 0.5, 0.0134], ["C", 0.5005, 0.833, 0.0129], ["C", 0.5006, 0.3327, 0.0136], ["C", 0.6658, 0.6646, 0.0136], ["C", 0.8327, 0.9976, 0.0124], ["C", 0.6661, 0.1658, 0.0119], ["C", 0.8323, 0.4985, 0.0159], ["C", 0.9978, 0.8322, 0.0142], ["C", 0.9958, 0.331, 0.0125], ["Si", 0.1661, 0.6657, 0.055], ["Si", 0.3332, 0.0004, 0.0547], ["Si", 0.1669, 0.1667, 0.055], ["Si", 0.3332, 0.5001, 0.0546], ["Si", 0.5001, 0.8332, 0.0544], ["Si", 0.5, 0.3331, 0.0548], ["Si", 0.6661, 0.666, 0.055], ["Si", 0.8331, 0.9996, 0.0544], ["Si", 0.6665, 0.1664, 0.0542], ["Si", 0.8332, 0.4997, 0.0559], ["Si", 0.9997, 0.8333, 0.0552], ["Si", 0.9989, 0.3327, 0.0545], ["C", 0.1667, 0.5, 0.0686], ["C", 0.3333, 0.8333, 0.0686], ["C", 0.1667, 1.0, 0.0686], ["C", 0.3333, 0.3333, 0.0686], ["C", 0.5, 0.6667, 0.0686], ["C", 0.5, 0.1667, 0.0686], ["C", 0.6667, 0.5, 0.0686], ["C", 0.8333, 0.8333, 0.0686], ["C", 0.6667, 1.0, 0.0686], ["C", 0.8333, 0.3333, 0.0686], ["C", 0.0, 0.6667, 0.0686], ["C", 0.0, 0.1667, 0.0686], ["Si", 0.1667, 0.5, 0.1099], ["Si", 0.3333, 0.8333, 0.1099], ["Si", 0.1667, 1.0, 0.1099], ["Si", 0.3333, 0.3333, 0.1099], ["Si", 0.5, 0.6667, 0.1099], ["Si", 0.5, 0.1667, 0.1099], ["Si", 0.6667, 0.5, 0.1099], ["Si", 0.8333, 0.8333, 0.1099], ["Si", 0.6667, 1.0, 0.1099], ["Si", 0.8333, 0.3333, 0.1099], ["Si", 0.0, 0.6667, 0.1099], ["Si", 0.0, 0.1667, 0.1099], ["C", 0.1667, 0.6667, 0.1237], ["C", 0.3333, 0.0, 0.1237], ["C", 0.1667, 0.1667, 0.1237], ["C", 0.3333, 0.5, 0.1237], ["C", 0.5, 0.8333, 0.1237], ["C", 0.5, 0.3333, 0.1237], ["C", 0.6667, 0.6667, 0.1237], ["C", 0.8333, 0.0, 0.1237], ["C", 0.6667, 0.1667, 0.1237], ["C", 0.8333, 0.5, 0.1237], ["C", 0.0, 0.8333, 0.1237], ["C", 0.0, 0.3333, 0.1237], ["Si", 0.1667, 0.6667, 0.1649], ["Si", 0.3333, 0.0, 0.1649], ["Si", 0.1667, 0.1667, 0.1649], ["Si", 0.3333, 0.5, 0.1649], ["Si", 0.5, 0.8333, 0.1649], ["Si", 0.5, 0.3333, 0.1649], ["Si", 0.6667, 0.6667, 0.1649], ["Si", 0.8333, 0.0, 0.1649], ["Si", 0.6667, 0.1667, 0.1649], ["Si", 0.8333, 0.5, 0.1649], ["Si", 0.0, 0.8333, 0.1649], ["Si", 0.0, 0.3333, 0.1649], ["C", 1.0, 0.5, 0.1785], ["C", 0.1667, 0.8333, 0.1785], ["C", 0.0, 0.0, 0.1785], ["C", 0.1667, 0.3333, 0.1785], ["C", 0.3333, 0.6667, 0.1785], ["C", 0.3333, 0.1667, 0.1785], ["C", 0.5, 0.5, 0.1785], ["C", 0.6667, 0.8333, 0.1785], ["C", 0.5, 1.0, 0.1785], ["C", 0.6667, 0.3333, 0.1785], ["C", 0.8333, 0.6667, 0.1785], ["C", 0.8333, 0.1667, 0.1785], ["Si", 1.0, 0.5, 0.2199], ["Si", 0.1667, 0.8333, 0.2199], ["Si", 0.0, 0.0, 0.2199], ["Si", 0.1667, 0.3333, 0.2199], ["Si", 0.3333, 0.6667, 0.2199], ["Si", 0.3333, 0.1667, 0.2199], ["Si", 0.5, 0.5, 0.2199], ["Si", 0.6667, 0.8333, 0.2199], ["Si", 0.5, 1.0, 0.2199], ["Si", 0.6667, 0.3333, 0.2199], ["Si", 0.8333, 0.6667, 0.2199], ["Si", 0.8333, 0.1667, 0.2199], ["C", 0.1667, 0.6667, 0.2336], ["C", 0.3333, 0.0, 0.2336], ["C", 0.1667, 0.1667, 0.2336], ["C", 0.3333, 0.5, 0.2336], ["C", 0.5, 0.8333, 0.2336], ["C", 0.5, 0.3333, 0.2336], ["C", 0.6667, 0.6667, 0.2336], ["C", 0.8333, 0.0, 0.2336], ["C", 0.6667, 0.1667, 0.2336], ["C", 0.8333, 0.5, 0.2336], ["C", 0.0, 0.8333, 0.2336], ["C", 0.0, 0.3333, 0.2336], ["H", 0.1667, 0.6667, 0.257], ["H", 0.3333, 0.0, 0.257], ["H", 0.1667, 0.1667, 0.257], ["H", 0.3333, 0.5, 0.257], ["H", 0.5, 0.8333, 0.257], ["H", 0.5, 0.3333, 0.257], ["H", 0.6667, 0.6667, 0.257], ["H", 0.8333, 0.0, 0.257], ["H", 0.6667, 0.1667, 0.257], ["H", 0.8333, 0.5, 0.257], ["H", 0.0, 0.8333, 0.257], ["H", 0.0, 0.3333, 0.257], ["O", 0.5314, 0.986, 0.8569], ["O", 0.7419, 0.7198, 0.6749], ["O", 0.9805, 0.4956, 0.7274], ["Sn", 0.2335, 0.5661, 0.7998], ["P", 0.5932, 0.134, 0.8422], ["Sn", 0.3248, 0.3464, 0.9436], ["O", 0.9197, 0.0726, 0.8204], ["O", 0.505, 0.4654, 0.8843], ["Sn", 0.3517, 0.7902, 0.8647], ["O", 0.0007, 0.4735, 0.6326], ["O", 0.5037, 0.587, 0.7038], ["O", 0.4374, 0.2942, 0.7892], ["P", 0.1613, 0.1691, 0.7163], ["P", 0.3641, 0.3553, 0.8087], ["O", 0.8229, 0.3818, 0.787], ["O", 0.3251, 0.6761, 0.964], ["O", 0.9241, 0.2065, 0.7648], ["Sn", 0.051, 0.8196, 0.7805], ["O", 0.7318, 0.8063, 0.8189], ["O", 0.3316, 0.1812, 0.9641], ["O", 0.3277, 0.4963, 0.9146], ["O", 0.2592, 0.2105, 0.9084], ["O", 0.5284, 0.3547, 0.679], ["O", 0.0154, 0.0043, 0.9649], ["Sn", 0.1556, 0.9943, 0.6578], ["O", 0.0071, 0.3519, 0.6778], ["O", 0.8353, 0.519, 0.9191], ["P", 0.8236, 0.1354, 0.9279], ["P", 0.8548, 0.6861, 0.6655], ["P", 0.1319, 0.6403, 0.7318], ["O", 0.6778, 0.3526, 0.6352], ["O", 0.9994, 0.9877, 0.6334], ["O", 0.6635, 0.9513, 0.7724], ["O", 0.5048, 0.5202, 0.6354], ["O", 0.1594, 0.3308, 0.9648], ["O", 0.8273, 0.1452, 0.9622], ["Sn", 0.9625, 0.305, 0.7218], ["Sn", 0.3524, 0.8382, 0.662], ["P", 0.0029, 0.3383, 0.6458], ["O", 0.2893, 0.2618, 0.8358], ["O", 0.6965, 0.3667, 0.9645], ["O", 0.9654, 0.1438, 0.9173], ["Sn", 0.4661, 0.1746, 0.7046], ["O", 0.0661, 0.4159, 0.8212], ["P", 0.7027, 0.8244, 0.9309], ["O", 0.2968, 0.0353, 0.8662], ["O", 0.4851, 0.5004, 0.8217], ["O", 0.5588, 0.5744, 0.7563], ["O", 0.9673, 0.5003, 0.9648], ["O", 0.5851, 0.696, 0.9128], ["O", 0.8175, 0.1075, 0.712], ["O", 0.0394, 0.0368, 0.7316], ["O", 0.3099, 0.1929, 0.7266], ["O", 0.4644, 0.7113, 0.7914], ["O", 0.1476, 0.7736, 0.8703], ["O", 0.036, 0.9429, 0.8804], ["O", 0.8061, 0.5234, 0.6766], ["Sn", 0.8375, 0.9997, 0.7447], ["O", 0.5361, 0.112, 0.8108], ["O", 0.3163, 0.1519, 0.6342], ["O", 0.8421, 0.8314, 0.9233], ["O", 0.8548, 0.6662, 0.6323], ["O", 0.5463, 0.1687, 0.742], ["O", 0.8278, 0.627, 0.7728], ["O", 0.5024, 0.8223, 0.6824], ["P", 0.5728, 0.6752, 0.7308], ["O", 0.4862, 0.9945, 0.9633], ["Sn", 0.3152, 0.8368, 0.9431], ["P", 0.5037, 0.8346, 0.7696], ["O", 0.8659, 0.2008, 0.6338], ["O", 0.2166, 0.0103, 0.7823], ["O", 0.7508, 0.5262, 0.8201], ["O", 0.097, 0.7574, 0.7424], ["Sn", 0.3876, 0.2504, 0.8727], ["O", 0.2829, 0.7285, 0.8257], ["O", 0.266, 0.3924, 0.7908], ["O", 0.5641, 0.2437, 0.8587], ["O", 0.6673, 0.8378, 0.6326], ["O", 0.2149, 0.6867, 0.7036], ["P", 0.8327, 0.5054, 0.9506], ["O", 0.3211, 0.9925, 0.6838], ["O", 0.1908, 0.9258, 0.916], ["O", 0.7312, 0.7956, 0.7284], ["O", 0.1532, 0.3065, 0.7228], ["O", 0.1548, 0.8234, 0.9661], ["O", 0.4023, 0.8945, 0.7694], ["O", 0.6624, 0.806, 0.9633], ["O", 0.7588, 0.2009, 0.8393], ["P", 0.1624, 0.9132, 0.882], ["O", 0.0208, 0.6344, 0.8013], ["O", 0.9947, 0.8731, 0.8213], ["O", 0.4976, 0.4963, 0.9641], ["O", 0.3377, 0.672, 0.6353], ["O", 0.1838, 0.8371, 0.6347], ["P", 0.4556, 0.5733, 0.8942], ["O", 0.8319, 0.6385, 0.9663], ["Sn", 0.6501, 0.6212, 0.7967], ["Sn", 0.0485, 0.012, 0.9233], ["P", 0.8556, 0.5309, 0.7967], ["O", 0.1496, 0.1428, 0.6833], ["O", 0.0022, 0.7905, 0.6775], ["P", 0.6724, 0.3698, 0.6683], ["O", 0.4871, 0.7578, 0.7389], ["O", 0.1383, 0.3367, 0.6333], ["O", 0.2019, 0.5964, 0.7569], ["O", 0.3845, 0.8115, 0.9063], ["O", 0.682, 0.253, 0.6856], ["O", 0.4894, 0.9943, 0.6342], ["O", 0.7771, 0.2247, 0.9129], ["P", 0.8904, 0.9239, 0.8119], ["Sn", 0.897, 0.2482, 0.8063], ["O", 0.7003, 0.9631, 0.9213], ["Sn", 0.5446, 0.6869, 0.6615], ["Sn", 0.4216, 0.1006, 0.7765], ["O", 0.4285, 0.6446, 0.8682], ["O", 0.9044, 0.912, 0.7773]]}, "definitions": "The barrier for holes is the channel's valence edge less the insulator's, and that for electrons is the insulator's conduction edge less the channel's. By our own rule, the glass's valence edge passes over one filled level for every 20 anions, which in oxides usually puts it 0.2 to 0.7 eV under the highest, and with nitrogen can put it further. Its conduction edge passes over up to as many empty levels that are spread over fewer than ten atoms.", "run_times": ["r²SCAN and HSE06 on the channel's crystal (8 atoms): 8 s on 16 vCPUs (Intel Xeon).", "melt, quench and vibrations of the glass with PET-MAD, 6 runs (104 atoms): 1,321 to 2,279 s each on 4 vCPUs (AMD EPYC, Intel Xeon).", "r²SCAN relaxation of the glass in the DFT code, 6 runs (104 atoms): 208 to 545 s each on 16 vCPUs (AMD EPYC, Intel Xeon).", "levels of the glass in the DFT code, once with HSE06 and twice with dielectric-dependent PBE0, 6 runs (104 atoms): 262 to 427 s each on 16 vCPUs (AMD EPYC, Intel Xeon).", "melt and quench of the insulator on the channel with PET-MAD, 10 runs (284 atoms): 820 to 1,860 s each on 16 vCPUs (AMD EPYC, Intel Xeon).", "r²SCAN relaxation of the stack in the DFT code, 10 runs (380 atoms): 217 to 698 s each on 16 vCPUs (AMD EPYC, Intel Xeon)."]}